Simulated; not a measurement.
{"formula": "Cd2Ge2As3P", "space_group": "C2", "property": "surface energy and band edges", "of": {"face": "(1 0 0)", "terminations": ["2 As, with CdGe at 1.42 Å beneath it as cut", "CdGe, with AsP at 1.36 Å beneath it as cut"]}, "method": {"name": "r²SCAN+rVV10 on a slab", "program": "dft"}, "notes": ["The cut breaks 5.7 Cd–As (2.62 to 2.63 Å) and 5.7 Ge–As (2.43 Å) bonds per nm², for the two new faces together.", "The slab's two sides differ, so its energy and stress are their means, and any pair of numbers is in the order of the terminations.", "The slab is bare and stoichiometric. A learned potential (PET-OMat) chose its cut."], "caution": "Some of these results are doubtful; see the notes after them.", "structure": {"cell": {"a": 12.538, "b": 5.921, "c": 5.879, "beta": 117.47}, "sites": [["Cd", "4c", 0.1205, 0, 0.8608], ["Ge", "4c", 0.1236, 0.5125, 0.3781], ["As", "2a", 0, 0.2878, 0], ["As", "4c", 0.2505, 0.2608, 0.7244], ["P", "2b", 0, 0.7225, 0.5]], "relaxed_in": "r²SCAN+rVV10", "starting_structure": "a calculated one from the Open Quantum Materials Database", "slab": {"atoms": 32, "thickness_A": 22.2, "surface_cell": {"a": 5.88, "b": 5.92, "gamma": 90.0}}}, "values": {"mean_surface_energy_J_per_m2": null, "ionisation_energy_eV": null, "electron_affinity_eV": null}, "ground_state": {"method": "r²SCAN+rVV10", "program": "dft", "energy_above_hull_meV_per_atom": 2, "magnetic_order": "none"}, "notes_on_the_results": {"notes": ["As cut, the slab has an electric field inside, from a polar cut or from charge that passes between its sides, and it wasn't relaxed. Another termination of this face needn't have one. Such a field tilts a slab's levels, and makes its energy depend on its thickness. So its figures are unreliable, and none is given as a value.", "The remaining notes are on the crystal's structure and ground state.", "In r²SCAN+rVV10, a gap as narrow as this crystal's is often half the real one, or less."], "on_the_method": {"known_error": "None applies, since it gives no value."}}, "run_times": {"this_property": ["The learned potential PET-OMat, first guess at the structure, which DFT may not use (8 atoms): 8 s on 4 vCPUs (Intel Xeon).", "The learned potential PET-OMat, screening and relaxations of candidate slabs, 3 runs (at most 128 atoms): from 54 s (1 face) to 3.7 min (15 faces) on 16 vCPUs, summing to 5.7 min.", "r²SCAN+rVV10 single point, 24 runs: from 19 s (24 atoms, 9 k-points, cell with vacuum) to 5.7 min (64 atoms, 40 k-points, cell with vacuum) on 16 vCPUs (Intel Xeon), summing to 48 min.", "r²SCAN+rVV10 single point, 2 runs (8 atoms, 175 k-points): 43 to 48 s each on 4 vCPUs (Intel Xeon).", "r²SCAN+rVV10 single point, 2 runs: 28 s (8 atoms, 225 k-points) and 73 s (16 atoms, 105 k-points) on 4 vCPUs (Intel Xeon 6975P-C).", "r²SCAN+rVV10 single point, 2 runs: 23 s (16 atoms, 105 k-points) and 26 s (24 atoms, 25 k-points, cell with vacuum) on 16 vCPUs (AMD EPYC).", "r²SCAN+rVV10 single point (24 atoms, 25 k-points, cell with vacuum): 4 s on one H100 GPU.", "r²SCAN+rVV10 relaxation in a fixed cell, 2 runs (24 atoms, 16 k-points, cell with vacuum): 1.7 min (5 steps) and 4.6 min (7 steps) on 4 vCPUs (Intel Xeon).", "r²SCAN+rVV10 relaxation in a fixed cell, 6 runs (cell with vacuum): from 86 s (48 atoms, 8 k-points, 5 steps) to 7.0 min (64 atoms, 12 k-points, 6 steps) on 16 vCPUs (Intel Xeon), summing to 18 min.", "r²SCAN+rVV10 single point with band energies, 4 runs (cell with vacuum): from 2.9 min (40 atoms, 25 k-points, bands at 20 k-points) to 5.2 min (64 atoms, 15 k-points, bands at 17 k-points) on 16 vCPUs (Intel Xeon), summing to 16 min.", "r²SCAN+rVV10 single point with band energies, 2 runs (8 atoms, bands at 1 k-point): 15 s (75 k-points) and 20 s (5×5×5 k-mesh) on 4 vCPUs (Intel Xeon).", "HSE06 single point with band energies (8 atoms, 75 k-points, bands at 2 k-points): 36 s on 16 vCPUs (AMD EPYC).", "HSE06 single point, 4 runs (cell with vacuum): from 2.1 min (24 atoms, 9 k-points) to 12 min (48 atoms, 6 k-points) on 16 vCPUs (Intel Xeon), summing to 21 min.", "Together these used 30 vCPU-hours and 4 s of an H100.", "These runs were for 6 cuts of its faces together."]}}